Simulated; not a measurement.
{"material": "amorphous SiO₂/largely crystalline HfO₂ with an oxide layer of 75% Mg and 25% La", "family": "dipole layers between amorphous silica and largely crystalline hafnia", "design": {"dopant": "La", "codopant": "Mg", "share": 75}, "added_cations_1e14_per_cm2": {"La": 1.81, "Mg": 5.44}, "method": "Learned potentials made this structure. NEP89 quenched the two films, and PET-MAD relaxed them, and then, with every mass set to 25 u, melted the middle of the stack at 5000 K, held it at 3200 K for 4.5 ps, cooled it to 1400 K in 9 ps and then to 100 K, and relaxed it. r²SCAN at 500 eV (PAW, Γ point, dipole correction) then relaxed it for up to 12 steps, towards 0.12 eV/Å. Atoms tagged 0 stayed where the potentials put them, and those tagged 2 moved as one body. The undoped stacks' and crystalline oxides' values were calculated beforehand in the DFT code, with the same PAW files. A threshold shift is the vacuum step of a blank, which is the same stack with a layer of HfO₂, less this stack's.", "check_against_measurements": "This method missed its check: for six elements, differences between mean shifts were 0.32 V off, where 0.25 was allowed and predicting no change gives 0.44. That supports a large change's direction, and not its size. The other quantities are unchecked.", "limits": "There is no silicon channel, gate metal or fixed charge, and the layer was put at the interface by hand. The potentials have no explicit long-range electrostatics. PET-MAD's energies favour large dipoles more than r²SCAN's do, so it probably exaggerates differences between layers. The slab's free faces can set its gap. The melt's height is fixed by an assumed volume for each oxide, which the added thickness mostly repeats.", "note": "This is one small glass. Its step scatters from glass to glass by 0.6 to 1.2 V, depending on the layer, so only the mean of many is a prediction. A state's shares are as the DFT code divides it among the atoms, and another division would give other shares.", "zero_of_the_shifts": "The blank only adds HfO₂ to HfO₂, which should shift nothing, yet its vacuum step lies 0.26 ± 0.05 V from that of the stack with no layer, for an unknown cause. So the zero of these shifts is unsure by about that much, and those from the blank were mostly more negative than the measured ones.", "threshold_shift_of_all_cells_V": {"mean": -0.414, "standard_error": 0.083, "cells": 127, "mean_from_the_stack_with_no_layer": -0.152}, "r2SCAN": {"vacuum_step_hafnia_less_silica_eV": -2.54, "slab_gap_eV": 3.17, "highest_filled_state_shares": {"O": 0.95, "Si": 0.02, "Hf": 0.0, "Mg": 0.0, "La": 0.02}, "lowest_empty_state_shares": {"O": 0.4, "Si": 0.0, "Hf": 0.6, "Mg": 0.0, "La": 0.0}, "threshold_shift_V": 1.449, "largest_force_left_eV_per_angstrom": 0.119, "dopants": {"La": {"effective_coordination_number": 5.31, "oxygen_bond_angstrom": 2.501, "share_of_its_oxygens_on_Si": 0.83, "share_of_its_oxygens_on_Hf": 0.33}, "Mg": {"effective_coordination_number": 4.36, "oxygen_bond_angstrom": 2.032, "share_of_its_oxygens_on_Si": 0.5, "share_of_its_oxygens_on_Hf": 0.69}}, "Si_O_Si_bridges": 39, "oxygens_on_one_Si": 18, "O_O_bonds": 0}, "structure_from_the_learned_potentials": {"cell_angstrom": [10.5, 10.5, 28.0], "elements": "O O O Si O O Si Si O O O O O O Si O O Si Si O O O Si O O Si Si Si Si O O O Si Si O O O O O O O O O Si O Si O O O O O O Si Si Si O Si O Si O Si O O Si O Si Si O O O O O O O Hf Hf O O O Hf O O O Hf O Hf Hf O O O O Hf O Hf O O Hf O Hf O Hf O O Hf O Hf O O O O O O Hf O O O O Hf Hf Hf O O O O O Hf O Hf O O O Hf Hf Hf O O Hf O Hf O O O O O O O Mg O O O Mg Mg La O O Mg Mg O La O Mg", "tags": "01010100010011000111100111110000001010000111001100110011100000001111001121211112211112222111111121111222212212222111221122211112121121122122112111111111111111111", "positions_angstrom": [[1.491, 1.993, 8.648], [3.194, 0.962, 12.632], [9.067, 2.102, 5.142], [4.146, 7.419, 15.1], [9.126, 8.83, 7.3], [2.409, 4.229, 10.091], [10.117, 4.784, 8.024], [3.852, 3.66, 6.311], [1.049, 8.034, 7.367], [5.665, 8.651, 9.194], [8.272, 7.332, 5.3], [5.706, 0.946, 7.869], [10.128, 1.726, 13.331], [0.344, 10.194, 8.614], [5.2, 6.271, 6.926], [8.322, 10.027, 5.105], [3.523, 3.583, 7.871], [0.979, 0.741, 9.602], [3.391, 0.928, 14.274], [10.009, 6.381, 14.076], [6.688, 8.488, 11.682], [2.605, 4.09, 5.399], [10.39, 8.672, 8.302], [2.239, 0.063, 10.42], [7.336, 9.046, 17.348], [9.94, 2.304, 11.843], [6.18, 9.43, 10.484], [7.312, 3.584, 10.476], [1.323, 4.971, 5.774], [8.034, 4.657, 5.496], [4.728, 7.453, 5.92], [4.507, 6.543, 8.373], [7.152, 0.854, 8.62], [3.943, 8.838, 6.216], [3.679, 7.631, 10.503], [4.949, 4.838, 6.222], [10.4, 4.901, 9.626], [9.481, 3.463, 7.32], [6.614, 1.457, 5.424], [8.233, 0.871, 7.401], [0.058, 4.29, 5.034], [7.372, 10.324, 9.829], [4.857, 0.267, 14.605], [4.185, 7.979, 9.031], [1.112, 4.947, 7.402], [1.286, 8.006, 5.754], [10.363, 1.229, 10.697], [3.762, 2.05, 10.118], [4.82, 10.1, 5.789], [6.773, 6.34, 7.187], [8.42, 2.902, 11.669], [10.021, 7.917, 9.645], [9.26, 3.594, 5.703], [5.319, 1.043, 6.279], [2.791, 2.944, 9.143], [8.632, 4.162, 14.661], [3.574, 0.747, 11.077], [9.29, 6.03, 7.385], [9.034, 8.709, 5.675], [0.013, 8.662, 5.026], [8.076, 6.075, 6.303], [2.578, 8.879, 5.366], [1.52, 6.485, 5.277], [8.101, 0.973, 5.778], [10.068, 10.339, 15.48], [1.036, 4.697, 10.793], [8.503, 5.74, 14.343], [1.074, 5.952, 11.811], [3.565, 8.89, 7.795], [4.25, 2.17, 5.883], [4.983, 10.385, 11.155], [5.884, 3.414, 14.458], [6.774, 5.245, 22.268], [8.415, 3.521, 18.851], [4.061, 5.482, 22.368], [4.051, 8.745, 18.386], [8.006, 6.704, 17.978], [4.697, 7.804, 13.621], [2.089, 0.092, 14.861], [4.178, 1.58, 22.407], [8.086, 0.131, 22.41], [7.866, 6.868, 15.322], [5.407, 3.573, 18.986], [8.984, 8.51, 18.379], [10.041, 10.37, 18.265], [6.843, 7.173, 21.581], [1.279, 3.438, 20.798], [5.14, 7.195, 22.8], [10.359, 3.363, 22.387], [2.485, 7.227, 15.0], [3.212, 2.411, 14.825], [1.722, 3.593, 17.058], [7.606, 5.752, 12.96], [6.222, 10.348, 16.274], [8.107, 1.125, 19.998], [10.419, 7.181, 19.177], [9.436, 8.953, 22.203], [2.504, 6.78, 19.346], [4.002, 5.166, 18.554], [2.199, 8.95, 17.565], [1.085, 0.1, 16.801], [7.902, 7.931, 22.974], [8.189, 6.055, 20.436], [9.052, 4.982, 21.961], [5.569, 1.829, 20.974], [4.282, 4.129, 14.991], [2.592, 1.989, 21.325], [4.772, 5.27, 20.553], [3.416, 5.153, 13.375], [2.207, 4.895, 21.804], [2.856, 10.372, 22.567], [8.361, 8.886, 20.492], [6.264, 3.751, 20.819], [7.837, 5.048, 10.069], [3.224, 9.517, 20.181], [2.293, 3.876, 19.092], [10.135, 6.642, 22.447], [4.051, 8.809, 22.037], [9.064, 8.633, 14.943], [1.522, 5.806, 13.889], [4.509, 3.53, 22.882], [5.37, 10.39, 22.527], [7.897, 3.17, 21.866], [9.83, 8.886, 13.186], [3.906, 3.623, 16.994], [9.17, 5.34, 18.712], [1.221, 4.22, 15.059], [9.263, 1.674, 21.744], [7.388, 1.321, 16.94], [0.084, 0.225, 22.354], [5.005, 6.946, 18.304], [8.884, 1.705, 18.116], [6.706, 10.49, 20.901], [1.286, 6.976, 17.61], [2.298, 1.528, 17.585], [2.755, 7.223, 22.263], [1.565, 0.093, 20.834], [10.449, 2.295, 16.818], [1.171, 6.7, 21.056], [5.676, 8.644, 20.634], [0.244, 1.693, 20.234], [10.439, 4.956, 20.407], [0.713, 8.669, 21.17], [10.193, 8.046, 16.731], [4.704, 8.53, 16.235], [2.617, 5.596, 17.058], [10.099, 2.954, 14.915], [4.95, 6.069, 15.605], [7.255, 9.564, 14.697], [4.949, 0.051, 18.015], [0.407, 10.464, 13.68], [6.451, 7.054, 16.791], [9.01, 6.889, 11.281], [0.23, 5.092, 17.497], [7.242, 2.361, 9.379], [5.82, 9.371, 13.34], [4.288, 2.018, 18.103], [6.044, 3.838, 11.468], [4.968, 6.143, 11.819], [0.512, 3.514, 11.764], [7.211, 3.717, 13.168]]}, "structure_after_r2SCAN": {"cell_angstrom": [10.5, 10.5, 28.0], "elements": "O O O Si O O Si Si O O O O O O Si O O Si Si O O O Si O O Si Si Si Si O O O Si Si O O O O O O O O O Si O Si O O O O O O Si Si Si O Si O Si O Si O O Si O Si Si O O O O O O O Hf Hf O O O Hf O O O Hf O Hf Hf O O O O Hf O Hf O O Hf O Hf O Hf O O Hf O Hf O O O O O O Hf O O O O Hf Hf Hf O O O O O Hf O Hf O O O Hf Hf Hf O O Hf O Hf O O O O O O O Mg O O O Mg Mg La O O Mg Mg O La O Mg", "tags": "01010100010011000111100111110000001010000111001100110011100000001111001121211112211112222111111121111222212212222111221122211112121121122122112111111111111111111", "positions_angstrom": [[1.491, 1.993, 8.648], [3.07, 0.949, 12.545], [9.067, 2.102, 5.142], [3.812, 7.114, 14.86], [9.126, 8.83, 7.3], [2.354, 4.175, 10.104], [10.117, 4.784, 8.024], [3.852, 3.66, 6.311], [1.049, 8.034, 7.367], [5.658, 8.687, 9.116], [8.272, 7.332, 5.3], [5.706, 0.946, 7.869], [9.816, 1.592, 13.186], [0.297, 10.212, 8.565], [5.2, 6.271, 6.926], [8.322, 10.027, 5.105], [3.523, 3.583, 7.871], [0.944, 0.738, 9.553], [2.999, 0.726, 14.169], [9.597, 6.117, 13.722], [6.577, 8.396, 11.603], [2.605, 4.09, 5.399], [10.39, 8.672, 8.302], [2.183, 0.017, 10.35], [7.021, 8.685, 17.071], [9.804, 2.306, 11.749], [6.138, 9.409, 10.448], [7.238, 3.608, 10.302], [1.323, 4.971, 5.774], [8.034, 4.657, 5.496], [4.728, 7.453, 5.92], [4.507, 6.543, 8.373], [7.152, 0.854, 8.62], [3.943, 8.838, 6.216], [3.657, 7.655, 10.463], [4.949, 4.838, 6.222], [10.31, 4.777, 9.619], [9.481, 3.463, 7.32], [6.614, 1.457, 5.424], [8.233, 0.871, 7.401], [0.058, 4.29, 5.034], [7.324, 10.366, 9.878], [4.433, 0.066, 14.602], [4.182, 7.989, 9.002], [1.112, 4.947, 7.402], [1.286, 8.006, 5.754], [10.317, 1.264, 10.616], [3.745, 2.001, 10.082], [4.82, 10.1, 5.789], [6.773, 6.34, 7.187], [8.315, 2.95, 11.521], [10.036, 7.908, 9.64], [9.26, 3.594, 5.703], [5.319, 1.043, 6.279], [2.785, 2.919, 9.125], [8.147, 3.965, 14.489], [3.505, 0.696, 11.02], [9.29, 6.03, 7.385], [9.034, 8.709, 5.675], [0.013, 8.662, 5.026], [8.076, 6.075, 6.303], [2.578, 8.879, 5.366], [1.52, 6.485, 5.277], [8.101, 0.973, 5.778], [9.69, 10.044, 15.253], [0.953, 4.639, 10.757], [8.089, 5.524, 14.069], [0.962, 5.958, 11.667], [3.565, 8.89, 7.795], [4.25, 2.17, 5.883], [4.902, 10.31, 11.162], [5.407, 2.987, 14.048], [6.329, 4.796, 21.909], [8.115, 3.074, 18.542], [3.617, 5.034, 22.009], [3.739, 8.338, 18.112], [7.662, 6.299, 17.623], [4.359, 7.578, 13.413], [1.712, -0.225, 14.559], [3.733, 1.131, 22.048], [7.641, -0.318, 22.051], [7.485, 6.667, 15.044], [5.086, 3.15, 18.641], [8.646, 8.088, 18.071], [9.779, 9.914, 18.039], [6.398, 6.724, 21.223], [0.835, 2.99, 20.44], [4.695, 6.746, 22.442], [9.914, 2.914, 22.028], [2.151, 6.927, 14.813], [2.617, 2.175, 14.773], [1.428, 3.121, 16.659], [7.165, 5.551, 12.725], [5.903, 10.048, 16.071], [7.684, 0.665, 19.656], [10.036, 6.735, 18.838], [8.991, 8.504, 21.844], [2.083, 6.26, 19.001], [3.613, 4.731, 18.221], [1.889, 8.498, 17.272], [0.778, -0.386, 16.527], [7.457, 7.482, 22.616], [7.744, 5.607, 20.078], [8.607, 4.533, 21.603], [5.124, 1.38, 20.616], [3.929, 3.821, 14.745], [2.147, 1.54, 20.967], [4.327, 4.821, 20.194], [3.046, 4.839, 13.185], [1.763, 4.446, 21.446], [2.412, 9.923, 22.208], [7.916, 8.437, 20.134], [5.819, 3.302, 20.461], [7.716, 5.079, 9.911], [2.771, 9.062, 19.85], [1.897, 3.404, 18.737], [9.69, 6.193, 22.089], [3.606, 8.36, 21.678], [8.684, 8.387, 14.678], [1.176, 5.519, 13.683], [4.064, 3.081, 22.523], [4.925, 9.941, 22.169], [7.452, 2.721, 21.507], [9.452, 8.685, 12.926], [3.625, 3.208, 16.734], [8.802, 4.913, 18.355], [0.736, 3.95, 14.794], [8.818, 1.226, 21.385], [7.104, 0.986, 16.666], [-0.361, -0.224, 21.996], [4.626, 6.516, 18.004], [8.613, 1.274, 17.855], [6.261, 10.041, 20.543], [0.94, 6.519, 17.264], [1.998, 1.017, 17.302], [2.31, 6.774, 21.904], [1.12, -0.356, 20.475], [10.137, 1.918, 16.566], [0.726, 6.251, 20.697], [5.231, 8.195, 20.275], [-0.216, 1.27, 19.865], [10.009, 4.516, 20.062], [0.268, 8.22, 20.812], [9.879, 7.692, 16.4], [4.392, 8.182, 16.015], [2.281, 5.138, 16.67], [9.621, 2.755, 14.78], [4.63, 5.74, 15.299], [6.892, 9.362, 14.457], [4.693, -0.35, 17.892], [-0.006, 10.276, 13.443], [6.095, 6.726, 16.512], [8.814, 6.876, 11.157], [-0.119, 4.68, 17.178], [7.271, 2.382, 9.246], [5.438, 9.182, 13.134], [3.924, 1.588, 17.876], [5.876, 3.731, 11.18], [4.739, 5.91, 11.628], [0.406, 3.515, 11.81], [6.848, 3.48, 12.94]]}, "run_times": ["melt and quench of 2 cells with the learned potential PET-MAD, 64 runs (161 atoms): 1,964 to 5,217 s each on 4 vCPUs (AMD EPYC, Intel Xeon).", "r²SCAN relaxation, 127 runs (161 atoms): 102 to 968 s each on 16 vCPUs (AMD EPYC, Intel Xeon).", "HSE06 single point, 4 runs (161 atoms): 380 to 702 s each on 16 vCPUs (AMD EPYC, Intel Xeon)."]}